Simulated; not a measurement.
{"formula": "Ba2BiSbO6", "space_group": "R-3", "property": "large polarons", "method": {"name": "r²SCAN, by Fröhlich's model and Feynman's solution of it, from the band masses, the Born charges and the vibrations at Γ", "program": "dft", "known_error": "In our tests on six simple semiconductors and halides, the electrons' coupling lay within 20% of the value that follows from measurements in five (listed by Devreese, arXiv:cond-mat/0004497) and was half of it in CuCl (whose measured phonon we took from memory), and holes, edges of d or f bands and compounds of Pb, Bi or Po weren't tested."}, "notes": ["Spin–orbit coupling is left out. Where an edge is made of the levels of Bi or Sb, other than s levels, it can change that carrier's mass severalfold, and the other values change with the mass.", "Masses are in electron masses, at the polar phonons' energy from each band edge, and α is the Fröhlich coupling. The model leaves out short-range forces, which can trap a carrier whatever its α.", "Here k is in the reciprocal vectors of the cell that is given.", "The remaining notes are on the crystal's structure and ground state.", "With spin–orbit coupling a gap in r²SCAN is usually too narrow, so it needn't be nearer the real one than the gap without."], "caution": "Some of these results are doubtful; see the notes after them.", "values": {"electron_frohlich_coupling": 1.66, "electron_polaron_binding_meV": 95, "electron_polaron_mass_m_e": 0.5, "hole_frohlich_coupling": 2.9, "hole_polaron_binding_meV": 168, "hole_polaron_mass_m_e": 2.0, "mean_longitudinal_polar_phonon_meV": 56}, "structure": {"cell": {"a": 6.08, "c": 14.73}, "sites": [["Ba", "6c", 0, 0, 0.251], ["Bi", "3a", 0, 0, 0], ["Sb", "3b", 0, 0, 0.5], ["O", "18f", 0.027, 0.4679, 0.2448]], "relaxed_in": "r²SCAN", "starting_structure": "a measured one from the Crystallography Open Database"}, "ground_state": {"method": "r²SCAN", "program": "dft", "energy_above_hull_meV_per_atom": 0, "magnetic_order": "none"}, "notes_on_the_results": {"notes": ["ε∞ is 4.90 and ε₀ is 30.7, and 1/ε∞ − 1/ε₀, as a mean over directions, is 0.171. The longitudinal polar modes that screen most lie between 27 and 80 meV. One mean stands for them only roughly.", "Electrons, at the zone-boundary point k = (0.5, 0, 0.5): the conductivity mass is 0.36, and α uses ⟨√m⟩² = 0.37. Summed over the polar modes, α is 1.66, and with a mean phonon of 56 meV the length √(ħ/2mω) is 13.7 Å. The polaron is bound by 94.7 meV, and its mass is 0.50. Another valley at a point near k = (0, 0, 1.5), 0.10 eV further from the gap, is left out.", "Holes, at the zone-boundary point k = (0, 0.5, 1): the conductivity mass is 0.77, and α uses ⟨√m⟩² = 1.1. Summed over the polar modes, α is 2.90, and with a mean phonon of 56 meV the length √(ħ/2mω) is 7.8 Å. The polaron is bound by 168 meV, and its mass is 2.0. With the band's anisotropy, the coupling is taken to add to the polaron's mass as α = 4.11 would in a round band. By direction and band, the masses run from about 0.31 to 4.2 or more, so one mass stands for them only roughly.", "The lowest vibration at Γ, at 25 cm⁻¹, is too near zero to tell whether the crystal would distort.", "The remaining notes are on the crystal's structure and ground state.", "Without spin–orbit coupling, a wide gap in r²SCAN of an oxide of Bi is typically within about 10% of the measured edge of absorption."]}, "run_times": {"this_property": ["r²SCAN DFPT Γ-point phonons, permittivity and Born charges with their ground state (10 atoms, 4×4×4 k-mesh, further k-points of its own for the field's response): 26 s on 16 vCPUs (AMD EPYC).", "r²SCAN single point with band energies, 2 runs (10 atoms, 4×4×4 k-mesh, bands at 189 k-points): 10 s each on 16 vCPUs (AMD EPYC).", "r²SCAN single point with band energies, 3 runs (10 atoms, 4×4×4 k-mesh): from 7 s to 8 s (both of those: bands at 18 k-points) on 4 vCPUs (AMD EPYC), summing to 23 s.", "Together these used 14 vCPU-minutes."]}}